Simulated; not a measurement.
{"formula": "RbGe2VCl8", "space_group": "P-1", "property": "effective masses", "method": {"name": "r²SCAN+U+rVV10 without spin–orbit coupling or phonons, as the bare bands' conductivity masses, averaged over each edge's carriers at 300 K", "program": "The DFT code and BoltzTraP2 26.3.1"}, "notes": ["A carrier's mass is the harmonic mean over directions.", "The distance to the next band is the least at one k-point, among the states within 0.1 eV of the edge.", "A density-of-states mass is that of one band with both spins which would hold as many carriers.", "The moments are held in their order, which a real crystal may have lost at 300 K. Another order, even of nearly the same energy, can halve or double a heavy mass.", "Values are capped at 50 mₑ. A heavier mass is only rough, and the interpolation's noise can make it far too light.", "These masses can depend strongly on the U, and with the same U two codes differed by a quarter in one of our tests. Real carriers in such a crystal may hop as small polarons, which are left out.", "Coordinates of k are in the reciprocal axes of the conventional cell.", "The remaining notes are on the crystal's structure and ground state.", "In our tests on five chlorides and bromides, the gap in r²SCAN with a U was up to 1.5 eV too narrow.", "r²SCAN+U+rVV10 can choose the wrong magnetic order, or give one to a crystal that really has none."], "caution": "Some of these results are doubtful; see the notes after them.", "structure": {"cell": {"a": 6.418, "b": 6.749, "c": 8.282, "alpha": 90.98, "beta": 90.2, "gamma": 120.05}, "sites": [["Rb", "1a", 0, 0, 0], ["Ge", "2i", 0.3325, 0.6663, 0.6636], ["V", "1b", 0, 0, 0.5], ["Cl", "2i", 0.0683, 0.7556, 0.3283], ["Cl", "2i", 0.2605, 0.3249, 0.3336], ["Cl", "2i", 0.3313, 0.0706, 0.6655], ["Cl", "2i", 0.335, 0.6758, 0.9358]], "relaxed_in": "r²SCAN+U+rVV10 (U = 1 eV on V)", "starting_structure": "a calculated one from the Alexandria database"}, "values": {"electron_mass_mₑ": 11, "electron_masses_by_direction_mₑ": {"at 12° from [1−10]": 6.9, "at 4° from [111]": 10, "at 21° from [11−1]": 30}, "electron_density_of_states_mass_mₑ": 5.3, "effective_density_of_conduction_states_at_300_K_per_cm3": 3e+20, "conduction_bottom_at": "Γ", "distance_to_the_next_conduction_band_of_its_spin_eV": 1.2, "distance_to_the_conduction_bottom_of_the_other_spin_eV": 1.21, "hole_mass_mₑ": 2.8, "hole_masses_by_direction_mₑ": {"at 14° from the normal to the bc plane": 1.5, "at 14° from b": 2.5, "normal to the ab plane": "over 50"}, "hole_density_of_states_mass_mₑ": 2.4, "effective_density_of_valence_states_at_300_K_per_cm3": 9.1e+19, "valence_top_at": "zone-boundary point k = (0.5, 0, −0.5)", "distance_to_the_next_valence_band_of_its_spin_eV": 0.16, "distance_to_the_valence_top_of_the_other_spin_eV": 0.44}, "ground_state": {"method": "r²SCAN+U+rVV10", "program": "dft", "energy_above_hull_meV_per_atom": 52, "magnetic_order": "ferromagnetic", "kind_of_order_is_decided_in_this_method": false}, "notes_on_the_results": {"notes": ["Holes, whose edge lies at the zone-boundary point k = (0.5, 0, −0.5): 1.53 mₑ at 14° from the normal to the bc plane, 2.51 at 14° from b and 82 normal to the ab plane, with a harmonic mean of 2.82. Their density-of-states mass, that of one band with both spins which would hold as many carriers as all their valleys do, is 2.36 mₑ. At the edge's own wavevector, the next band of its spin lies 0.50 eV lower. Among the states within 0.1 eV of the edge, that vertical distance falls to about 0.16 eV. The other spin's edge lies about 0.44 eV lower.", "HSE06 puts the valence top at zone-boundary point k = (0.5, 0, 0), so the holes' masses may differ from these.", "The gap of these bands, 1.12 eV, is well under HSE06's, 2.38, but HSE06 can overstate the gaps of such compounds, so either may be the nearer.", "The remaining notes are on the crystal's structure and ground state.", "The crystal's relaxation moved far from the starting structure.", "The crystal's strongest bonds, judged by their lengths, formed layers before its relaxation, and now form a three-dimensional network.", "The magnetic order is undecided, since the lowest states are too close to rank with confidence.", "The gap depends on the order: in r²SCAN+U+rVV10 and on the same k-points, another state, with opposed spins and no net moment, has a gap that is 0.23 eV wider."], "on_the_method": {"known_error": "We have no test on magnets or on bands as narrow as its electrons', whose masses depend strongly on the functional and the U, and whose real carriers often hop as small polarons."}}, "run_times": {"this_property": ["r²SCAN+U+rVV10 single point with band energies, 5 runs (12 atoms, 144 k-points, spin-polarised): from 35 s (bands at 92 k-points) to 54 s (bands at 269 k-points) on 16 vCPUs (Intel Xeon), summing to 3.9 min.", "BoltzTraP2, band interpolation and Boltzmann transport (12 atoms, 4 bands, 626 irreducible k-points): 9 s on 4 vCPUs (AMD EPYC).", "Together these used 64 vCPU-minutes."]}}